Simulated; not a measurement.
{"formula": "YBiO4", "space_group": "I4_1/a", "property": "phonon spectrum", "method": {"name": "harmonic phonons by finite displacements in r²SCAN", "program": "Our DFT code for the forces and phonopy 4.13 for the interpolation, with our own scripts for the force constants and sums", "known_error": "In our tests of r²SCAN, 11 of 136 crystals with a measured structure had an imaginary mode, and in 7 crystals whose lowest mode was at 20i to 73i cm⁻¹, VASP's lay within 9 cm⁻¹ of it."}, "notes": ["The force constants are from frozen waves at 4 distinct wavevectors, on a superlattice that is at least 10 Å across.", "The LO–TO splitting is from Born charges and ε∞ found by perturbation theory in our DFT code with r²SCAN.", "The optical frequencies at Γ are without the shift of the longitudinal modes.", "The zone's boundary is listed only where a wave doubles the cell.", "The dispersion's lines are in the reciprocal axes of the conventional cell, and run from Γ up to the wave that doubles the primitive cell. A point with * is interpolated, which is least sure for the lowest branches, and can make a real mode imaginary. At ζ = 0 the longitudinal modes have their shift for that direction. A mode with * that lies below the lowest calculated one may be the interpolation's own error.", "A negative frequency is an imaginary one.", "Wavevectors q are in the reciprocal axes of the conventional cell.", "The vibrations are calculated without spin–orbit coupling, which can shift them with such heavy atoms.", "The remaining notes are on the crystal's structure and ground state.", "The gap in r²SCAN is typically 20 to 30% too narrow, by our tests."], "caution": "Some of these results are doubtful; see the notes after them.", "values": {"has_imaginary_modes": true, "most_imaginary_frequency_cm-1": -25, "most_imaginary_at": "q = (1/2, 0, 1/2)", "highest_frequency_cm-1": 660, "optical_frequencies_at_gamma_cm-1": [-16, 74, 83, 83, 112, 112, 191, 191, 202, 202, 212, 217, 226, 230, 291, 299, 314, 314, 356, 356, 390, 401, 401, 441, 513, 566, 566, 589, 609, 613, 622, 634, 634], "highest_longitudinal_frequency_at_gamma_cm-1": 651, "frequencies_at_zone_boundary_cm-1": {"q = (1/2, 0, 1/2)": [-25, -19, 94, 98, 116, 120, 134, 134, 164, 169, 173, 175, 194, 206, 214, 225, 266, 290, 308, 316, 335, 345, 385, 398, 419, 423, 443, 474, 561, 582, 598, 612, 617, 633, 634, 660], "q = (0, 0, 1)": [27, 27, 48, 48, 69, 69, 108, 108, 164, 164, 168, 168, 203, 203, 232, 232, 271, 271, 293, 293, 355, 355, 391, 391, 418, 418, 492, 492, 566, 566, 621, 621, 626, 626, 635, 635], "q = (1/2, 1/2, 0)": [75, 75, 81, 81, 93, 93, 140, 140, 173, 173, 190, 190, 198, 198, 214, 214, 304, 304, 317, 317, 355, 355, 393, 393, 419, 419, 440, 440, 580, 580, 583, 583, 629, 629, 641, 641]}, "dispersion_cm-1": {"(ζ, 0, 0)": {"ζ = 0": [-16, 0, 0, 0, 74, 83, 112, 112, 152, 191, 191, 202, 212, 217, 226, 230, 236, 291, 299, 314, 314, 356, 390, 401, 401, 413, 441, 513, 566, 589, 609, 613, 622, 634, 634, 651], "ζ = 1/2*": [-30, -18, 76, 96, 107, 128, 130, 151, 154, 164, 181, 190, 192, 195, 218, 221, 257, 284, 313, 317, 332, 375, 379, 388, 418, 426, 437, 475, 560, 584, 598, 611, 617, 626, 640, 660], "ζ = 1": [27, 27, 48, 48, 69, 69, 108, 108, 164, 164, 168, 168, 203, 203, 232, 232, 271, 271, 293, 293, 355, 355, 391, 391, 418, 418, 492, 492, 566, 566, 621, 621, 626, 626, 635, 635]}, "(ζ, ζ, 0)": {"ζ = 0": [-16, 0, 0, 0, 74, 83, 112, 112, 152, 191, 191, 202, 212, 217, 226, 230, 236, 291, 299, 314, 314, 356, 390, 401, 401, 413, 441, 513, 566, 589, 609, 613, 622, 634, 634, 651], "ζ = 1/12*": [-16, 17, 18, 37, 79, 90, 111, 114, 154, 187, 190, 197, 212, 218, 227, 229, 237, 291, 299, 314, 316, 357, 390, 401, 402, 413, 440, 509, 567, 589, 608, 612, 620, 633, 635, 653], "ζ = 1/4*": [31, 50, 56, 74, 107, 114, 120, 134, 150, 172, 181, 185, 204, 218, 224, 228, 261, 295, 308, 315, 326, 368, 386, 400, 405, 417, 434, 485, 569, 587, 597, 601, 618, 630, 636, 656], "ζ = 1/2": [75, 75, 81, 81, 93, 93, 140, 140, 173, 173, 190, 190, 198, 198, 214, 214, 304, 304, 317, 317, 355, 355, 393, 393, 419, 419, 440, 440, 580, 580, 583, 583, 629, 629, 641, 641]}, "(0, 0, ζ)": {"ζ = 0": [0, 0, 0, 74, 83, 83, 90, 112, 112, 191, 191, 202, 202, 217, 226, 230, 264, 291, 299, 314, 314, 356, 356, 401, 401, 441, 501, 513, 566, 566, 609, 613, 622, 634, 634, 636], "ζ = 1/2*": [25, 25, 56, 66, 66, 74, 109, 110, 110, 176, 176, 206, 207, 207, 230, 230, 262, 289, 301, 301, 328, 355, 355, 411, 411, 431, 497, 502, 566, 566, 615, 617, 623, 633, 635, 635], "ζ = 1": [27, 27, 48, 48, 69, 69, 108, 108, 164, 164, 168, 168, 203, 203, 232, 232, 271, 271, 293, 293, 355, 355, 391, 391, 418, 418, 492, 492, 566, 566, 621, 621, 626, 626, 635, 635]}}, "density_of_states": {"bin_width_cm-1": 40, "percent_of_modes": [2, 5, 10, 7, 11, 9, 2, 9, 4, 5, 9, 3, 1, 0, 8, 11, 3], "percent_imaginary": 1.2}, "mean_frequency_cm-1": null, "zero_point_energy_meV_per_atom": null, "vibrational_entropy_J_per_K_mol_atoms": null, "isochoric_heat_capacity_J_per_K_mol_atoms": null}, "structure": {"origin_choice": 2, "cell": {"a": 5.327, "c": 11.164}, "sites": [["Y", "4a", 0, 0.25, 0.125], ["Bi", "4b", 0, 0.25, 0.625], ["O", "16f", 0.1994, 0.0063, 0.2799]], "relaxed_in": "r²SCAN", "starting_structure": "a calculated one from the Alexandria database"}, "ground_state": {"method": "r²SCAN", "program": "our DFT code", "energy_above_hull_meV_per_atom": 8, "magnetic_order": "none"}, "notes_on_the_results": {"notes": ["There are imaginary modes at 2 of the 4 wavevectors that were calculated. The lowest calculated mode is 25i cm⁻¹ at q = (1/2, 0, 1/2). It has 70% of its kinetic energy on Bi and 27% on O. O moves furthest. So the crystal would probably distort at 0 K, unless zero-point motion prevents it. Heat can make such a structure stable, which harmonic phonons can't show.", "The sums over the modes don't count as values, since they need every mode to be real. With every imaginary mode, which is 1.2% of all, taken as a real one of the same size, the sums over the zone give a mean frequency of 321 cm⁻¹, a zero-point energy of 59.6 meV per atom, and at 298 K an entropy of 23.3 and a heat capacity of 19.8 J/(K·mol of atoms). The lowest gap in the spectrum runs from 513 to 559 cm⁻¹.", "The remaining notes are on the crystal's structure and ground state.", "The crystal lies 8 meV per atom above another structure of this formula, one built by analogy with a form of YTaO₄, in space group P2/c."]}, "run_times": {"this_property": ["Our DFT code, r²SCAN single point, 11 runs (12 atoms, 128 k-points): 14 to 27 s each on 4 vCPUs (AMD EPYC), summing to 4.6 min.", "Our DFT code, r²SCAN single point, 32 runs (24 atoms, 64 k-points): 12 to 17 s each on 16 vCPUs, summing to 7.9 min.", "Our DFT code, r²SCAN DFPT permittivity and Born charges with their ground state (12 atoms, 5×5×5 k-mesh, further k-points of its own for the field's response): 25 s on 16 vCPUs (AMD EPYC).", "phonopy, phonon spectrum and thermal properties from given force constants (12 atoms): 18 s on 4 vCPUs (Intel Xeon).", "phonopy, phonon density of states from given force constants (12 atoms): 9 s on 4 vCPUs (Intel Xeon).", "phonopy, phonon dispersion from given force constants (12 atoms): 1 s on 4 vCPUs (Intel Xeon).", "Together these used 2.6 vCPU-hours."]}}